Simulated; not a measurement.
{"formula": "FePdGa2", "space_group": "P4/mmm", "property": "Bader charges", "method": {"name": "r²SCAN, with Bader's analysis of the density", "program": "our DFT code", "known_error": "In our tests on over 100 crystals, our DFT code's and VASP's mean charges of an element differed by 0.01 e in the median, and by about 0.3 e at most, in perchlorates, where our DFT code's match a calculation with all the electrons."}, "notes": ["A Bader charge is not an oxidation state: in a salt it's usually smaller, and in an alloy it also counts how the atoms share the space.", "Our own script averages the atoms' charges, and gives any maximum of the density on a bond between two like atoms of a non-metal or metalloid to those atoms.", "Electrons between the atoms, as in an electride, count as an atom's unless the density has a maximum there.", "The remaining notes are on the crystal's structure and ground state.", "r²SCAN puts the magnetic metals Cr, Fe and Co too low in energy beside many of their compounds, so one that has been made can seem unstable, most of all where that element is among its competing phases.", "r²SCAN can give a metal moments that are too large, or that the real one lacks, and can choose the wrong order."], "structure": {"cell": {"a": 2.963, "c": 6.117}, "sites": [["Fe", "1a", 0, 0, 0], ["Pd", "1b", 0, 0, 0.5], ["Ga", "2h", 0.5, 0.5, 0.2276]], "relaxed_in": "r²SCAN", "starting_structure": "a calculated one from the Alexandria database"}, "values": {"mean_charges_e": {"Fe": -0.07, "Pd": -0.54, "Ga": 0.31}, "mean_basin_volumes_Å3": {"Fe": 12.2, "Pd": 16.7, "Ga": 12.4}}, "ground_state": {"method": "r²SCAN", "program": "our DFT code", "energy_above_hull_meV_per_atom": 98, "magnetic_order": "antiferromagnetic"}, "run_times": {"this_property": ["Our DFT code, r²SCAN single point with Bader charges (8 atoms, 810 k-points, spin-polarised): 42 s on 4 vCPUs (AMD EPYC)."]}}